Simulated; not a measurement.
{"formula": "Ca3SiO", "space_group": "Imma", "property": "a calculation that gave no result", "of": {"calculation": "a search for hops in a learned potential", "settings": {"ion": "O", "by": "vacancy"}}, "method": {"name": "a search for hops in a learned potential, for the crystal as relaxed in r²SCAN", "program": "UPET 0.3.1, and the DFT code"}, "notes": ["The remaining notes are on the crystal's structure and ground state.", "A measured crystal that otherwise matches it is reported with a distortion to a lower symmetry, which the calculated one lacks."], "caution": "The crystal's structure or ground state is in some doubt; see the notes after the results.", "structure": {"cell": {"a": 6.636, "b": 9.387, "c": 6.659}, "sites": [["Ca", "4e", 0, 0.25, 0.0361], ["Ca", "8g", 0.25, 0.5184, 0.25], ["Si", "4e", 0, 0.25, 0.501], ["O", "4a", 0, 0, 0]], "relaxed_in": "r²SCAN", "starting_structure": "a calculated one from the Materials Project"}, "ground_state": {"method": "r²SCAN", "program": "dft", "energy_above_hull_meV_per_atom": 0, "magnetic_order": "none"}, "notes_on_the_results": {"notes": ["No barrier is given for O by vacancies, since the search in the learned potential failed to reach the saddle of a hop that may decide the barrier, and a second search, in PET-OMat, gave no sound path either. So DFT had no sound path to calculate. The search ran in the learned potential PET-MAD, in a supercell of 80 atoms that repeats every 13.3 Å, with the crystal's lattice held. The potential has no notion of charge. In PET-MAD the perfect supercell is slightly unstable: relaxed from small random shifts, its atoms end up to 0.18 Å from their sites, and its energy falls by 1.1 meV per atom, or 0.09 eV in all. The hops are those of the distorted supercell, with one of each kind standing for the rest. Halfway along, and roughly relaxed by the potential in the smaller cell, one hop whose saddle wasn't reached lies at 3.26 eV. The search broke down there, so that is no result. Its band had its highest image at 3.91 eV when given up, which is no result either. The search was then repeated with PET-OMat as the potential. As the potential relaxes them, without DFT, the hops that it followed to a saddle cross the crystal along b at 3.51 eV, which is at best an upper limit. That figure doesn't count as a value. Halfway along, and roughly relaxed by the potential in the smaller cell, one hop whose saddle wasn't reached lies at 3.20 eV. The search broke down there, so that is no result. Its band had its highest image at 7.15 eV when given up, which is no result either. Every barrier, place, length and energy here, but the perfect crystal's, comes from structures that the learned potential relaxed and DFT didn't. Fixed settings of the search for hops, unless a run says otherwise: BFGS relaxes the defect's forms to 0.015 eV/Å or for 150 steps, whichever comes first. A band starts with 5 to 9 images between its ends, and has springs of 1 eV/Å² and the improved tangent. FIRE moves it to 0.3 eV/Å or for 25 steps, and then, with its top image climbing and looser limits for the others, to 0.04 eV/Å or for 80 steps. A band that passes a resting place is split there. A top image that hasn't settled is then moved on its own, by BFGS. A hop is given up if its ends relax to other places, if over 0.12 eV/Å is left on its top image, or if an atom jumps over 2.2 Å between images. In a larger cell BFGS relaxes each form and saddle to 0.01 eV/Å or for 110 steps, with a saddle kept from moving along its band. Any band still running 120 minutes into the search is stopped, and so is any relaxation at 180 minutes. Within one search, any second potential only recalculates the energies, with no atom moved, and its figures aren't given here.", "The remaining notes are on the crystal's structure and ground state.", "In r²SCAN, a gap as narrow as this crystal's is often half the real one, or less."]}, "run_times": {"this_calculation": ["The learned potential PET-MAD, relaxations and nudged elastic bands for a vacancy's hops (79 atoms, minima and saddles relaxed again with 319 atoms): 10 min on 16 vCPUs (Intel Xeon).", "The learned potential PET-OMat, relaxations and nudged elastic bands for a vacancy's hops (79 atoms, at least 1 path, minima and saddles relaxed again with 319 atoms): 18 min on 16 vCPUs (AMD EPYC).", "Together these used 7.7 vCPU-hours."]}}